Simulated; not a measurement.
{"material": "amorphous SiO₂/largely crystalline HfO₂ with an oxide layer of 75% Ge and 25% Ce", "family": "dipole layers between amorphous silica and largely crystalline hafnia", "design": {"dopant": "Ge", "codopant": "Ce", "share": 25}, "added_cations_1e14_per_cm2": {"Ce": 1.81, "Ge": 5.44}, "method": "Learned potentials made this structure. NEP89 quenched the two films, and PET-MAD relaxed them, and then, with every mass set to 25 u, melted the middle of the stack at 5000 K, held it at 3200 K for 4.5 ps, cooled it to 1400 K in 9 ps and then to 100 K, and relaxed it. r²SCAN at 500 eV (PAW, Γ point, dipole correction) then relaxed it for up to 12 steps, towards 0.12 eV/Å. Atoms tagged 0 stayed where the potentials put them, and those tagged 2 moved as one body. The undoped stacks' and crystalline oxides' values were calculated beforehand in the DFT code, with the same PAW files. A threshold shift is the vacuum step of a blank, which is the same stack with a layer of HfO₂, less this stack's.", "check_against_measurements": "This method missed its check: for six elements, differences between mean shifts were 0.32 V off, where 0.25 was allowed and predicting no change gives 0.44. That supports a large change's direction, and not its size. The other quantities are unchecked. No measured shift was compared for Ce. No measured shift was compared for Ge.", "limits": "There is no silicon channel, gate metal or fixed charge, and the layer was put at the interface by hand. The potentials have no explicit long-range electrostatics. PET-MAD's energies favour large dipoles more than r²SCAN's do, so it probably exaggerates differences between layers. The slab's free faces can set its gap. The melt's height is fixed by an assumed volume for each oxide, which the added thickness mostly repeats.", "note": "This is one small glass. Its step scatters from glass to glass by 0.6 to 1.2 V, depending on the layer, so only the mean of many is a prediction. A state's shares are as the DFT code divides it among the atoms, and another division would give other shares.", "zero_of_the_shifts": "The blank only adds HfO₂ to HfO₂, which should shift nothing, yet its vacuum step lies 0.26 ± 0.05 V from that of the stack with no layer, for an unknown cause. So the zero of these shifts is unsure by about that much, and those from the blank were mostly more negative than the measured ones.", "threshold_shift_of_all_cells_V": {"mean": -0.281, "standard_error": 0.07, "cells": 121, "mean_from_the_stack_with_no_layer": -0.006}, "r2SCAN": {"vacuum_step_hafnia_less_silica_eV": -0.571, "slab_gap_eV": 0.648, "highest_filled_state_shares": {"O": 0.95, "Si": 0.0, "Hf": 0.05, "Ge": 0.0, "Ce": 0.0}, "lowest_empty_state_shares": {"O": 0.03, "Si": 0.0, "Hf": 0.0, "Ge": 0.0, "Ce": 0.97}, "threshold_shift_V": -0.163, "largest_force_left_eV_per_angstrom": 0.247, "dopants": {"Ce": {"effective_coordination_number": 4.35, "oxygen_bond_angstrom": 2.224, "share_of_its_oxygens_on_Si": 0.7, "share_of_its_oxygens_on_Hf": 0.3}, "Ge": {"effective_coordination_number": 4.2, "oxygen_bond_angstrom": 1.772, "share_of_its_oxygens_on_Si": 0.17, "share_of_its_oxygens_on_Hf": 0.7}}, "Si_O_Si_bridges": 40, "oxygens_on_one_Si": 16, "O_O_bonds": 0}, "structure_from_the_learned_potentials": {"cell_angstrom": [10.5, 10.5, 29.0], "elements": "O O Si O O O O O O O Si O O O Si Si O O Si Si O O Si Si O O Si O Si Si O Si Si Si Si Si O Si Si O Si O Si O O O O O Si O O O O O O Si O O O O O O O Si O O Si O O O O O O Hf Hf Hf O O O Hf O O O O O Hf O O O Hf Hf Hf O O O Hf O O O O O Hf O O O O O O O Hf O O O O Hf O Hf O O Hf Hf O O O Hf O O O O O Hf O Hf Hf Hf Hf O Hf O O O Hf O Hf O O O Ge Ce O Ge O Ge O O Ge O O O Ce O O O O Ge O Ge O", "tags": "101000101101001011110110100000111000111111111010111100001000001000010111221122212111221111121222212112122121221211111212211122222221111211122221111111111111111111111111", "positions_angstrom": [[8.705, 8.741, 10.043], [10.096, 2.97, 6.064], [10.472, 8.609, 14.17], [10.276, 7.886, 8.187], [8.275, 9.634, 7.544], [0.673, 5.413, 7.306], [8.272, 4.841, 10.378], [6.567, 9.819, 5.399], [1.07, 6.374, 9.807], [10.376, 5.819, 18.202], [7.968, 6.648, 6.413], [5.769, 6.095, 13.197], [10.433, 0.871, 7.609], [6.603, 4.826, 8.405], [6.124, 7.168, 12.07], [10.237, 1.318, 6.054], [5.011, 0.372, 17.693], [7.876, 2.483, 13.049], [7.68, 1.627, 11.712], [2.17, 5.476, 10.68], [8.426, 7.992, 5.557], [3.613, 2.509, 11.133], [5.103, 2.847, 11.662], [3.906, 7.888, 7.963], [3.112, 6.617, 11.268], [9.047, 0.356, 5.43], [1.273, 0.52, 8.44], [5.052, 3.951, 6.584], [8.095, 9.594, 5.931], [8.754, 8.41, 8.496], [5.731, 4.009, 10.736], [4.767, 9.269, 10.735], [3.09, 2.77, 9.624], [2.573, 0.771, 5.9], [4.541, 2.48, 7.034], [5.128, 10.182, 6.064], [1.23, 9.188, 15.019], [0.388, 3.916, 12.582], [7.674, 9.287, 11.151], [7.456, 8.11, 12.256], [6.714, 5.065, 10.01], [3.489, 10.136, 11.196], [9.882, 7.31, 18.437], [2.672, 4.351, 9.623], [1.709, 4.812, 12.12], [2.347, 10.496, 7.335], [6.031, 1.524, 11.594], [4.578, 6.407, 7.814], [9.174, 3.539, 10.036], [10.392, 3.434, 11.102], [6.288, 6.514, 10.575], [8.259, 2.232, 10.311], [7.896, 7.128, 7.982], [5.435, 1.147, 6.746], [3.135, 2.264, 6.238], [9.962, 4.317, 7.026], [8.252, 0.119, 11.812], [4.354, 2.448, 8.641], [2.32, 7.533, 7.724], [6.473, 6.124, 6.056], [8.878, 5.3, 6.303], [1.109, 0.936, 5.219], [4.069, 8.496, 9.444], [0.96, 6.769, 8.2], [9.624, 3.639, 8.473], [4.681, 8.892, 6.949], [5.628, 5.337, 7.207], [1.833, 1.886, 9.15], [3.78, 10.468, 5.14], [0.441, 8.517, 12.612], [8.371, 7.64, 17.925], [1.072, 9.91, 9.59], [5.721, 5.664, 21.849], [6.976, 2.162, 23.431], [10.478, 2.135, 19.539], [6.979, 1.128, 17.755], [8.444, 5.666, 22.036], [5.722, 2.163, 21.848], [5.684, 0.414, 23.805], [8.201, 8.966, 19.625], [5.682, 7.419, 23.805], [9.739, 4.919, 13.185], [6.72, 0.228, 14.468], [9.746, 0.136, 20.135], [0.429, 3.915, 23.797], [9.56, 7.415, 22.324], [0.984, 2.886, 13.651], [1.767, 7.131, 19.626], [9.845, 3.97, 20.247], [6.66, 6.558, 16.776], [5.457, 5.763, 19.734], [6.978, 9.161, 23.431], [0.382, 2.932, 17.759], [3.196, 2.165, 22.045], [5.724, 9.16, 21.847], [9.558, 3.915, 22.323], [0.43, 0.414, 23.798], [0.141, 8.746, 18.203], [8.446, 9.164, 22.037], [1.877, 3.511, 19.844], [3.622, 5.522, 18.443], [4.308, 7.417, 22.335], [3.061, 9.14, 18.825], [8.125, 7.413, 23.854], [2.87, 3.915, 23.857], [7.959, 10.234, 16.889], [5.682, 3.917, 23.806], [0.08, 4.544, 15.849], [8.123, 3.915, 23.849], [1.721, 9.164, 23.43], [1.696, 0.886, 19.518], [0.428, 7.414, 23.798], [4.297, 0.508, 20.265], [3.934, 9.454, 15.67], [1.108, 2.671, 15.671], [6.742, 5.286, 18.372], [3.453, 2.275, 19.605], [0.472, 5.659, 21.841], [8.136, 5.266, 15.826], [1.722, 5.662, 23.429], [6.977, 5.665, 23.43], [5.109, 7.612, 17.933], [9.654, 2.149, 15.665], [2.243, 1.183, 16.408], [9.559, 0.416, 22.325], [3.194, 9.167, 22.045], [2.87, 0.415, 23.86], [3.194, 5.666, 22.043], [0.469, 2.163, 21.843], [8.125, 0.413, 23.852], [4.31, 0.416, 22.336], [6.736, 7.796, 19.986], [6.415, 2.147, 14.474], [1.194, 9.42, 19.753], [5.099, 9.264, 19.491], [4.31, 3.917, 22.333], [4.576, 3.92, 20.265], [9.005, 3.455, 16.895], [4.628, 1.736, 15.23], [0.471, 9.16, 21.843], [8.442, 2.164, 22.036], [1.723, 2.164, 23.429], [2.868, 7.415, 23.858], [0.927, 5.234, 19.841], [9.673, 7.515, 20.148], [5.059, 3.346, 13.212], [7.078, 2.623, 16.325], [2.65, 8.312, 15.497], [1.901, 8.656, 11.103], [7.003, 8.003, 15.467], [9.602, 5.534, 14.819], [2.382, 7.258, 16.858], [3.88, 0.603, 16.286], [4.932, 8.266, 11.996], [10.076, 7.183, 14.839], [3.186, 7.351, 18.434], [4.269, 7.4, 20.245], [6.286, 9.655, 10.335], [5.104, 5.344, 16.016], [3.852, 5.333, 13.789], [3.035, 7.144, 14.23], [9.226, 9.596, 14.383], [6.854, 10.414, 19.431], [4.101, 2.933, 17.829], [3.894, 4.452, 16.982], [8.525, 2.204, 18.532], [7.725, 9.559, 15.253], [2.754, 4.178, 15.685]]}, "structure_after_r2SCAN": {"cell_angstrom": [10.5, 10.5, 29.0], "elements": "O O Si O O O O O O O Si O O O Si Si O O Si Si O O Si Si O O Si O Si Si O Si Si Si Si Si O Si Si O Si O Si O O O O O Si O O O O O O Si O O O O O O O Si O O Si O O O O O O Hf Hf Hf O O O Hf O O O O O Hf O O O Hf Hf Hf O O O Hf O O O O O Hf O O O O O O O Hf O O O O Hf O Hf O O Hf Hf O O O Hf O O O O O Hf O Hf Hf Hf Hf O Hf O O O Hf O Hf O O O Ge Ce O Ge O Ge O O Ge O O O Ce O O O O Ge O Ge O", "tags": "101000101101001011110110100000111000111111111010111100001000001000010111221122212111221111121222212112122121221211111212211122222221111211122221111111111111111111111111", "positions_angstrom": [[8.696, 8.802, 10.027], [10.096, 2.97, 6.064], [10.372, 8.816, 13.994], [10.276, 7.886, 8.187], [8.275, 9.634, 7.544], [0.673, 5.413, 7.306], [8.256, 4.892, 10.36], [6.567, 9.819, 5.399], [1.146, 6.435, 9.814], [10.389, 5.914, 17.968], [7.968, 6.648, 6.413], [5.709, 6.293, 13.193], [10.433, 0.871, 7.609], [6.603, 4.826, 8.405], [6.072, 7.29, 12.01], [10.237, 1.318, 6.054], [5.033, 0.496, 17.383], [7.814, 2.586, 13.012], [7.579, 1.713, 11.692], [2.213, 5.46, 10.625], [8.426, 7.992, 5.557], [3.558, 2.611, 11.139], [5.043, 2.969, 11.662], [3.906, 7.888, 7.963], [3.294, 6.442, 11.258], [9.047, 0.356, 5.43], [1.273, 0.52, 8.44], [5.052, 3.951, 6.584], [8.095, 9.594, 5.931], [8.754, 8.41, 8.496], [5.699, 4.064, 10.685], [4.766, 9.393, 10.634], [3.076, 2.778, 9.6], [2.573, 0.771, 5.9], [4.541, 2.48, 7.034], [5.128, 10.182, 6.064], [1.119, 9.405, 14.835], [0.302, 3.96, 12.467], [7.65, 9.387, 11.094], [7.395, 8.23, 12.2], [6.697, 5.122, 9.999], [3.494, 10.283, 11.056], [9.812, 7.381, 18.196], [2.628, 4.347, 9.526], [1.632, 4.85, 12.033], [2.347, 10.496, 7.335], [5.931, 1.612, 11.648], [4.578, 6.407, 7.814], [9.102, 3.557, 10.0], [10.338, 3.393, 11.02], [6.275, 6.581, 10.546], [8.122, 2.297, 10.271], [7.896, 7.128, 7.982], [5.435, 1.147, 6.746], [3.135, 2.264, 6.238], [9.962, 4.317, 7.026], [8.177, 0.217, 11.799], [4.354, 2.448, 8.641], [2.32, 7.533, 7.724], [6.473, 6.124, 6.056], [8.878, 5.3, 6.303], [1.109, 0.936, 5.219], [4.053, 8.521, 9.43], [0.96, 6.769, 8.2], [9.624, 3.639, 8.473], [4.681, 8.892, 6.949], [5.628, 5.337, 7.207], [1.826, 1.876, 9.152], [3.78, 10.468, 5.14], [0.317, 8.783, 12.424], [8.391, 7.589, 17.467], [1.106, 9.89, 9.591], [5.671, 5.833, 21.539], [6.926, 2.331, 23.12], [10.47, 2.305, 19.299], [7.013, 1.321, 17.421], [8.394, 5.835, 21.726], [5.672, 2.332, 21.538], [5.634, 0.582, 23.495], [8.287, 9.358, 19.034], [5.632, 7.588, 23.495], [9.67, 5.024, 12.976], [6.955, 0.738, 15.222], [9.744, 0.312, 19.82], [0.379, 4.084, 23.487], [9.51, 7.583, 22.013], [0.84, 2.907, 13.524], [1.74, 7.342, 19.354], [9.845, 4.162, 19.94], [6.605, 6.722, 16.556], [5.344, 5.863, 19.439], [6.928, 9.33, 23.12], [0.411, 3.164, 17.539], [3.146, 2.334, 21.735], [5.674, 9.328, 21.537], [9.508, 4.083, 22.012], [0.38, 0.583, 23.488], [0.02, 8.874, 17.97], [8.396, 9.332, 21.727], [1.86, 3.63, 19.644], [3.42, 5.64, 18.183], [4.258, 7.586, 22.025], [3.041, 9.308, 18.48], [8.075, 7.581, 23.543], [2.82, 4.083, 23.547], [8.204, 10.19, 17.086], [5.632, 4.086, 23.496], [0.026, 4.761, 15.62], [8.073, 4.083, 23.539], [1.671, 9.332, 23.12], [1.677, 1.033, 19.228], [0.378, 7.583, 23.488], [4.256, 0.664, 19.972], [3.874, 9.642, 15.299], [0.991, 2.813, 15.544], [6.698, 5.444, 18.13], [3.4, 2.386, 19.326], [0.422, 5.827, 21.531], [8.028, 5.451, 15.506], [1.672, 5.831, 23.119], [6.927, 5.833, 23.12], [4.987, 7.647, 17.591], [9.468, 2.42, 15.577], [2.23, 1.339, 16.154], [9.509, 0.584, 22.014], [3.144, 9.336, 21.734], [2.82, 0.584, 23.55], [3.144, 5.835, 21.733], [0.419, 2.331, 21.533], [8.075, 0.582, 23.542], [4.26, 0.584, 22.026], [6.749, 8.228, 19.391], [6.411, 2.558, 14.506], [1.189, 9.551, 19.465], [5.14, 9.483, 19.173], [4.26, 4.086, 22.023], [4.523, 4.072, 19.951], [8.956, 3.791, 16.81], [4.618, 1.864, 14.919], [0.421, 9.328, 21.532], [8.392, 2.332, 21.726], [1.673, 2.333, 23.119], [2.818, 7.583, 23.548], [0.991, 5.381, 19.579], [9.507, 7.674, 19.828], [5.031, 3.623, 13.145], [6.926, 3.109, 16.338], [2.57, 8.516, 15.205], [1.978, 8.729, 11.165], [6.869, 8.304, 15.334], [9.523, 5.701, 14.579], [2.354, 7.409, 16.523], [3.87, 0.758, 16.016], [4.878, 8.395, 11.899], [9.987, 7.354, 14.545], [3.156, 7.527, 18.118], [4.291, 7.566, 19.939], [6.283, 9.77, 10.24], [4.989, 5.454, 15.762], [3.739, 5.551, 13.626], [2.814, 7.454, 13.808], [9.136, 9.81, 14.272], [6.846, 10.78, 19.175], [4.02, 3.053, 17.536], [3.775, 4.582, 16.736], [8.547, 2.372, 18.286], [7.824, 9.717, 15.387], [2.645, 4.314, 15.415]]}, "run_times": ["melt and quench of 2 cells with the learned potential PET-MAD, 64 runs (168 atoms): 2,099 to 6,248 s each on 4 vCPUs (AMD EPYC, Intel Xeon).", "r²SCAN relaxation, 127 runs (168 atoms): 336 to 10,335 s each on 16 vCPUs (AMD EPYC, Intel Xeon).", "HSE06 single point, 4 runs (168 atoms): 605 to 1,280 s each on 16 vCPUs (AMD EPYC, Intel Xeon)."]}